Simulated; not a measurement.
{"subject": "Segregation of S in place of Al to the Σ5 (310)[001] symmetric tilt boundary of Al3Sc (L12)", "series": ["Guests in place of Al at the Σ5 (310)[001] symmetric tilt boundary of Al3Sc (L12), in which the guest changes", "S in place of Al at the grain boundaries of Al3Sc (L12), in which the boundary changes"], "method": "Plane-wave PAW r²SCAN, at a cutoff of 330 eV, with no spin–orbit coupling, zero-point energy or entropy. The periodic cell has 176 sites and one guest for every 1.06 nm² of the boundary, 8.2 Å from its images. Its size is fixed, and its second boundary, whose atoms are held, is 14.6 Å away. The learned potential PET-MAD proposed forms at the boundary from 97 starts. r²SCAN relaxed 6 of those forms, mostly the likeliest to be lowest. The perfect crystal, in a cell of 108 sites, was searched likewise. Throughout, the perfect crystal included, the guest replaces one Al atom. It may prefer another sort of site, which isn't compared here. A guest beside a vacancy wasn't tried, and a large one may lie lower there. Relaxations ran to 0.015 eV/Å, looser than the program's default, on 4 k-points with a Gaussian smearing of 0.25 eV. Each energy is a single point on 19 k-points, at a smearing of 0.15 eV, with a search for lower electronic states, extrapolated to no smearing. In those the program solves a few k-points and interpolates to the rest, which isn't its default, and the search's trials take a coarser mesh. The other cells' meshes are about as dense. The other methods are such single points on r²SCAN's lowest structures, scaled to their own volume of Al3Sc: PBEsol (300 eV, lengths × 0.9961) and RPBE (300 eV, lengths × 1.0128). Neighbours are an element's atoms up to 1.25 times as far as its nearest. A Bader charge is left out where the program warned that the basins are ill-defined. A segregation energy is a form's energy less that of the guest's lowest form in the perfect crystal, so a negative one means that the boundary binds it. Whether the guest would dissolve or precipitate isn't tested.", "known_errors": "In our tests on 6 cases in conducting compounds, twice the area moved the lowest segregation energy by 0.03 eV on average (3% of the mean size, and at most 0.05 eV), and the change in the work of separation by 0.02 eV on average (2% of the mean size, and at most 0.03 eV). Harder searches on other potentials found a form over 0.05 eV lower, in the bulk or at the boundary, in 1 of 20 random cases, and on the faces in 1 of 20. The wider cells were of NiAl, RuAl and TiN, the searches were in those, ZrN and TaN, and neither had a silicide or an antisite.", "lab_check": "Too few measurements could be compared to pass or fail our segregation energies in conducting compounds. Against the only one, a loosely measured free energy in NiAl, r²SCAN bound the guest too strongly, by 438% of the measured size.", "clean_boundary": {"method": "r²SCAN", "crystal": "L12", "sigma": 5, "disorientation_deg": 36.87, "energy_J_m2": 0.948, "excess_volume_A": 0.36, "work_of_separation_J_m2": 2.34, "roomiest_hole_radius_A": 2.33, "roomiest_hole_radius_in_the_bulk_A": 2.04, "repeat_in_coincidence_cells": 1, "found_by": "A search of 14,203 trials on interatomic potentials, ranked by the learned PET-MAD, varied the grains' slide, the boundary's number of atoms and its repeat, at the crystal's composition. r²SCAN relaxed the lowest candidates, and this is the lowest of those that ended soundly, or the simplest that ties with it."}, "in_the_perfect_crystal": [{"form": "in place of Al", "r²SCAN": {"site_without_the_guest": {"neighbours": "4 Sc at a mean 2.89 Å and 8 Al at a mean 2.89 Å", "Voronoi_volume_A3": 17.1}, "guest_off_that_site_A": 0.51, "guest_to_neighbours_A": {"Al": [2.64, 2.64, 2.65, 2.65], "Sc": [2.81, 2.82, 2.82, 2.84]}, "guest_Voronoi_volume_A3": 17.0, "largest_move_of_the_host_A": 0.12, "guest_Bader_charge_e": -1.68}}], "at_the_boundary": [{"form": "in place of Al, 1.0 Å from the plane", "such_places_per_nm2": 1.89, "r²SCAN": {"site_without_the_guest": {"neighbours": "6 Al at a mean 2.77 Å and 4 Sc at a mean 2.91 Å", "Voronoi_volume_A3": 16.7}, "guest_off_that_site_A": 0.78, "guest_to_neighbours_A": {"Al": [2.29], "Sc": [2.58, 2.58, 2.59, 2.59]}, "guest_Voronoi_volume_A3": 16.4, "largest_move_of_the_host_A": 0.31, "segregation_energy_eV": -1.93}}, {"form": "in place of Al, 0.2 Å from the plane", "such_places_per_nm2": 1.89, "r²SCAN": {"site_without_the_guest": {"neighbours": "8 Al at a mean 2.74 Å and 2 Sc at a mean 3.01 Å", "Voronoi_volume_A3": 16.8}, "guest_off_that_site_A": 0.72, "guest_to_neighbours_A": {"Al": [2.23, 2.59, 2.78], "Sc": [2.58, 2.58]}, "guest_Voronoi_volume_A3": 17.3, "largest_move_of_the_host_A": 0.24, "guest_Bader_charge_e": -1.72, "segregation_energy_eV": -1.65}}, {"form": "in place of Al, 1.9 Å from the plane", "such_places_per_nm2": 1.89, "r²SCAN": {"site_without_the_guest": {"neighbours": "6 Al at a mean 2.75 Å and 4 Sc at a mean 2.93 Å", "Voronoi_volume_A3": 17.3}, "guest_off_that_site_A": 0.84, "guest_to_neighbours_A": {"Al": [2.31], "Sc": [2.6, 2.61, 2.62, 2.62]}, "guest_Voronoi_volume_A3": 17.3, "largest_move_of_the_host_A": 0.31, "guest_Bader_charge_e": -1.69, "segregation_energy_eV": -1.6}}, {"form": "in place of Al, 0.7 Å from the plane", "such_places_per_nm2": 1.89, "r²SCAN": {"site_without_the_guest": {"neighbours": "8 Al at a mean 2.86 Å and 3 Sc at a mean 3.01 Å", "Voronoi_volume_A3": 18.1}, "guest_off_that_site_A": 0.86, "guest_to_neighbours_A": {"Al": [2.45, 2.45], "Sc": [2.55, 2.61, 2.62]}, "guest_Voronoi_volume_A3": 18.0, "largest_move_of_the_host_A": 0.2, "guest_Bader_charge_e": -1.66, "segregation_energy_eV": -1.39}}, {"form": "in place of Al, 0.5 Å from the plane (the roomiest site)", "such_places_per_nm2": 1.89, "r²SCAN": {"site_without_the_guest": {"neighbours": "6 Al at a mean 2.78 Å and 4 Sc at a mean 3.04 Å", "Voronoi_volume_A3": 18.7}, "guest_off_that_site_A": 0.71, "guest_to_neighbours_A": {"Al": [2.33, 2.91, 2.91], "Sc": [2.47, 2.73, 2.73]}, "guest_Voronoi_volume_A3": 18.5, "largest_move_of_the_host_A": 0.23, "guest_Bader_charge_e": -1.62, "segregation_energy_eV": -1.37}}, {"form": "in place of Al, 0.6 Å from the plane (the tightest site)", "such_places_per_nm2": 1.89, "r²SCAN": {"site_without_the_guest": {"neighbours": "7 Al at a mean 2.74 Å and 3 Sc at a mean 2.90 Å", "Voronoi_volume_A3": 16.5}, "guest_off_that_site_A": 0.43, "guest_to_neighbours_A": {"Al": [2.53, 2.87, 2.88, 3.04, 3.05, 3.1], "Sc": [2.63, 2.64, 2.67]}, "guest_Voronoi_volume_A3": 17.2, "largest_move_of_the_host_A": 0.15, "segregation_energy_eV": -1.23}}], "lowest_form": {"segregation_energy_eV": {"r²SCAN": -1.93, "PBEsol": -1.78, "RPBE": -1.7}, "agreement": "The methods agree on the sign. In r²SCAN, PBEsol and RPBE the boundary binds the guest. They span 0.23 eV, or 12% of the largest."}, "cohesion": {"method": "The cell is parted at the weakest cut that was found for the clean boundary (others may be as weak) by 13 Å of vacuum, with a dipole correction, and relaxed. The change in the work of separation is the guest's energy on the faces less that in its lowest form at the boundary (Rice and Wang's measure), so a positive one strengthens it and a negative one embrittles it. This is ideal brittle parting, with no plasticity, and it matters only as far as the guest gathers there. r²SCAN relaxed 6 of the potential's forms on the faces.", "lab_check": "Too few measurements could be compared to pass or fail our changes to cohesion in conducting compounds. r²SCAN had the right sign for 0 of 2 guests that mechanical tests find to strengthen NiAl's boundaries, or for 2 of 2 with the guest left where the cut finds it. No other compound was checked.", "with_the_guest_in_its_lowest_form_on_or_just_under_either_face": {"form": "1.4 Å beyond the outermost plane of a face that ends in Al and Sc, with one Al site left empty 3.3 Å away", "r²SCAN": {"site_without_the_guest": {"neighbours": "6 Al at a mean 2.77 Å and 2 Sc at a mean 2.91 Å"}, "guest_off_that_site_A": 3.29, "guest_to_neighbours_A": {"Al": [2.32], "Sc": [2.55, 2.56]}, "largest_move_of_the_host_A": 0.19, "guest_Bader_charge_e": -1.45, "change_in_work_function_eV": 0.44, "segregation_energy_eV": -3.29}, "change_in_work_of_separation_eV_per_guest": {"r²SCAN": -1.36, "PBEsol": -0.96, "RPBE": -1.34}, "at_this_coverage": {"r²SCAN": {"J_m2": -0.21, "percent_of_the_clean_work": -8.8}}, "agreement": "The methods agree on the sign. In r²SCAN, PBEsol and RPBE it lowers the work of separation of the boundary. They span 0.40 eV, or 29% of the largest."}, "with_the_guest_left_where_that_cut_finds_it": {"form": "1.1 Å beyond the outermost plane of a face that ends in Al and Sc, with one Al site left empty 3.3 Å away", "r²SCAN": {"site_without_the_guest": {"neighbours": "4 Al at a mean 2.68 Å and 2 Sc at a mean 3.01 Å"}, "guest_off_that_site_A": 3.29, "guest_to_neighbours_A": {"Al": [2.36], "Sc": [2.53, 2.53]}, "largest_move_of_the_host_A": 0.11, "guest_Bader_charge_e": -1.43, "change_in_work_function_eV": 0.39, "segregation_energy_eV": -3.13}, "change_in_work_of_separation_eV_per_guest": {"r²SCAN": -1.2, "PBEsol": -0.9, "RPBE": -1.21}, "at_this_coverage": {"r²SCAN": {"J_m2": -0.18, "percent_of_the_clean_work": -7.8}}, "agreement": "The methods agree on the sign. In r²SCAN, PBEsol and RPBE it lowers the work of this parting, which isn't the easiest. They span 0.31 eV, or 26% of the largest."}}, "structure": {"about": "The lowest form at the boundary, relaxed in r²SCAN, in Å, from the guest outwards. The boundary is normal to z.", "cell": [[8.173, 0.0, 0.0], [4.087, 12.923, 0.0], [0.0, 0.0, 29.149]], "atoms": "S 0.00 0.00 0.00; Al 0.00 0.83 -2.13; Sc 1.92 -1.26 -1.17; Sc -1.92 -1.26 -1.17; Sc -1.96 1.59 0.56; Sc 1.96 1.59 0.56; Al 0.00 0.83 2.87; Al -1.99 -1.10 2.21; Al 2.00 -1.10 2.21; Al 0.01 -3.05 1.62; Al 0.00 3.37 -0.84; Al 0.00 -3.36 -0.93; Al 0.00 -1.89 -3.27; Al 0.00 3.39 1.84; Al -4.08 -0.55 0.61; Sc 2.06 2.68 -2.74; Sc -2.06 2.68 -2.73; Al 2.06 0.04 -3.86; Al -2.06 0.05 -3.86; Al 4.09 0.74 -1.79; Sc 0.00 -1.77 4.20; Al -2.03 2.66 3.50; Al 2.04 2.67 3.49; Al 4.09 0.85 2.87; Al 0.00 2.05 -4.64; Al 2.07 -3.86 -2.58; Al -2.06 -3.86 -2.58; Al -2.03 0.15 4.84; Al 2.04 0.16 4.84; Al -4.09 -3.23 -0.88; Al 4.09 3.34 -0.81; Al -4.08 -3.09 1.67; Al -2.03 -3.72 3.41; Al 2.04 -3.72 3.41; Sc 2.05 -5.08 0.22; Sc -2.05 -5.09 0.22; Al -4.09 -1.83 -3.21; Al 4.09 3.38 1.84; Al 0.00 4.61 -3.31; Al 2.04 5.18 -1.29; Al -2.04 5.18 -1.29; Al 0.00 5.79 0.43; Al 0.00 -0.59 -5.85; Sc 0.00 2.08 5.54; Al -2.04 5.30 2.22; Al 2.04 5.30 2.22; Al 0.00 -5.80 -1.96; Sc -2.05 -2.53 -5.19; Sc 2.05 -2.53 -5.19; Sc -4.08 -1.77 4.22; Al 0.00 4.66 4.23; Al 0.00 -4.46 -4.54; Sc 0.00 -5.69 2.92; Al 4.09 1.98 -4.58; Al 0.00 -0.49 6.80; Al -2.05 3.95 -5.26; Al 2.05 3.95 -5.26; Al -2.04 -2.43 6.13; Al 2.05 -2.43 6.13; Sc -2.05 1.35 -6.51; Sc 2.05 1.35 -6.51; Al 4.09 4.60 -3.32; Al 0.00 -4.36 5.47; Al 4.09 5.78 0.43; Al -4.09 -0.59 -5.87; Sc 4.09 2.08 5.53; Al -4.09 -5.77 -1.95; Al 4.09 4.66 4.23; Al -4.09 -4.46 -4.54; Sc -4.08 -5.68 2.93; Al -2.04 4.03 6.13; Al 2.05 4.03 6.13; Sc -2.05 -6.41 -3.94; Sc 2.05 -6.41 -3.94; Al 0.00 -3.15 -7.14; Al -2.04 1.44 7.45; Al 2.05 1.44 7.45; Al 0.00 3.29 -7.19; Al -4.08 -0.49 6.80; Al -4.08 -4.36 5.47; Al -2.04 -1.23 -7.80; Al 2.04 -1.23 -7.80; Al -2.04 -6.32 4.83; Al 2.05 -6.32 4.83; Al 0.00 5.89 -5.89; Al 0.00 0.70 -8.46; Al -2.04 -5.10 -6.50; Al 2.04 -5.10 -6.50; Sc 0.00 -3.06 8.09; Al 0.00 3.39 8.09; Al -4.08 -3.16 -7.14; Al 4.09 3.29 -7.18; Sc 0.00 5.97 6.76; Al -2.04 -1.13 8.73; Al 2.05 -1.13 8.73; Al -2.04 -5.01 7.41; Al 2.05 -5.01 7.41; Al 4.09 5.89 -5.89; Al 4.09 0.71 -8.47; Sc 0.00 0.81 9.40; Sc -4.08 -3.07 8.09; Sc -2.04 5.24 -7.83; Sc 2.05 5.24 -7.83; Al 4.09 3.39 8.09; Al -2.04 2.64 -9.12; Al 2.04 2.64 -9.12; Sc 4.09 5.97 6.77; Al 0.00 -1.88 -9.76; Sc -2.04 -3.79 -9.07; Sc 2.05 -3.79 -9.07; Al 0.00 -5.74 -8.46; Sc 4.09 0.81 9.40; Al -2.04 5.33 8.71; Al 2.05 5.33 8.71; Sc -2.04 0.04 -10.39; Sc 2.05 0.04 -10.39; Al -2.04 2.75 10.05; Al 2.05 2.75 10.05; Al -4.08 -1.88 -9.75; Al 0.00 4.60 -9.76; Al 0.00 -1.76 10.72; Al -2.04 -3.70 10.02; Al 2.05 -3.70 10.02; Al 0.00 -5.65 9.34; Al -4.08 -5.74 -8.46; Al 0.00 2.00 -11.18; Al -2.04 0.13 11.34; Al 2.05 0.13 11.34; Al 4.09 4.60 -9.76; Al -4.08 -1.76 10.72; Sc 0.00 4.71 10.65; Al -4.08 -5.65 9.35; Al 0.00 -4.39 -11.11; Al 4.09 2.00 -11.18; Al 0.00 2.16 11.99; Al -2.04 -2.60 -11.74; Al 2.05 -2.60 -11.74; Al -2.04 -6.39 -10.36; Al 2.05 -6.39 -10.36; Sc 4.09 4.71 10.65; Al 0.00 -0.64 -12.40; Sc -2.04 3.95 -11.66; Sc 2.05 3.95 -11.66; Al -4.08 -4.39 -11.10; Sc 0.00 -4.36 11.88; Al 4.09 2.16 11.99; Al -4.08 -0.64 -12.40; Al -2.04 -6.30 11.28; Al 2.05 -6.30 11.28; Al -2.04 -2.46 12.74; Al 2.05 -2.46 12.74; Al -2.04 1.36 -12.95; Al 2.05 1.36 -12.95; Sc -4.08 -4.36 11.88; Sc 0.00 -0.42 13.34; Al -2.04 4.08 12.62; Al 2.05 4.08 12.62; Al 0.00 5.89 -12.37; Al -2.04 -5.14 -12.74; Al 2.05 -5.14 -12.74; Al -2.04 1.57 13.66; Al 2.05 1.57 13.66; Sc -4.08 -0.42 13.34; Al -2.04 -1.20 -13.99; Al 2.05 -1.20 -13.99; Al 4.09 5.89 -12.37; Sc 0.00 -3.33 -14.03; Al 0.00 6.05 13.29; Sc 0.00 3.38 -14.38; Al -2.04 -5.06 13.76; Al 2.05 -5.06 13.76; Sc -4.08 -3.33 -14.03; Al 4.09 6.05 13.29; Al -2.04 5.42 -14.15; Al 2.05 5.42 -14.15; Sc 4.09 3.38 -14.38"}, "run_times": ["relaxations with the learned potential PET-MAD, which propose the guest's sites, 3 runs (108 to 176 atoms): 130 to 593 s each on 16 vCPUs (AMD EPYC).", "r²SCAN relaxation, 19 runs (108 to 176 atoms): 29 to 720 s each on 8 vCPUs (AMD EPYC, Intel Xeon).", "r²SCAN single point, with a search for lower electronic states, in the DFT code, 2 runs (108 atoms): 216 to 276 s each on 8 vCPUs (AMD EPYC).", "PBEsol stresses of the perfect crystal, for its lattice, in the DFT code (4 atoms): 5 s on 16 vCPUs (AMD EPYC).", "PBEsol single point, with a search for lower electronic states, in the DFT code, 2 runs (108 atoms): 77 to 84 s each on 8 vCPUs (AMD EPYC).", "RPBE stresses of the perfect crystal, for its lattice, in the DFT code (4 atoms): 5 s on 16 vCPUs (AMD EPYC).", "RPBE single point, with a search for lower electronic states, in the DFT code, 2 runs (108 atoms): 84 to 97 s each on 8 vCPUs (AMD EPYC).", "r²SCAN single point, with a search for lower electronic states, in the DFT code, 3 runs (176 atoms): 31 to 46 s each on one H200.", "r²SCAN single point, with a search for lower electronic states, in the DFT code, 6 runs (176 atoms): 476 to 588 s each on 16 vCPUs (AMD EPYC).", "PBEsol single point, with a search for lower electronic states, in the DFT code (176 atoms): 293 s on 16 vCPUs (AMD EPYC).", "PBEsol single point, with a search for lower electronic states, in the DFT code, 2 runs (176 atoms): 21 to 23 s each on one H100.", "RPBE single point, with a search for lower electronic states, in the DFT code (176 atoms): 290 s on 16 vCPUs (AMD EPYC).", "RPBE single point, with a search for lower electronic states, in the DFT code, 2 runs (176 atoms): 24 s each on one H100.", "r²SCAN relaxation, 2 runs (176 atoms): 11 s each on one H100.", "r²SCAN single point, with a search for lower electronic states, in the DFT code (176 atoms): 47 s on one H100.", "PBEsol single point, with a search for lower electronic states, in the DFT code, 2 runs (176 atoms): 22 to 23 s each on one H200.", "RPBE single point, with a search for lower electronic states, in the DFT code, 2 runs (176 atoms): 24 to 28 s each on one H200."]}